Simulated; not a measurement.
{"formula": "CsLiPuSe3", "space_group": "Cmcm", "property": "magnetic ordering temperature, exchange couplings and magnons", "method": {"name": "r²SCAN+rVV10 fit to collinear orders' energies, with a classical Monte Carlo", "program": "The DFT code and UppASD 6.0.2", "known_error": "Our tests had too few crystals with such spins to give its error."}, "notes": ["These values belong to the calculated collinear order, which may well not be the real one, and another order would have others.", "The couplings are from the energies of collinear orders, with the relaxed crystal held. 12 runs were made, in cells of up to 24 atoms. The k-meshes have 32 to 81 points.", "The Curie–Weiss temperature is much rougher than an ordering temperature, and can have the wrong sign where couplings compete.", "With the same couplings, quantum spins S would have mean-field and Curie–Weiss temperatures (S + 1)/S times as large as these classical ones.", "The remaining notes are on the crystal's structure and ground state.", "A partly filled 5f shell has several states in r²SCAN, and a calculation can end in one that is up to 0.1 eV per atom above the lowest, with another gap and another ranking of the magnetic orders.", "r²SCAN puts the filled 5f levels of plutonium too high and the empty ones too low, so the real gap may be much wider than r²SCAN's.", "The ground state's band edges weren't searched for again with spin–orbit coupling, so its gap with that may be too wide. The ground state's two gaps alone don't show whether spin–orbit coupling has inverted the bands.", "r²SCAN+rVV10 can choose the wrong magnetic order, or give one to a crystal that really has none."], "caution": "Some of these results are doubtful; see the notes after them.", "structure": {"cell": {"a": 4.259, "b": 15.264, "c": 10.925}, "sites": [["Cs", "4c", 0, 0.2594, 0.25], ["Li", "4c", 0, 0.5398, 0.25], ["Pu", "4a", 0, 0, 0], ["Se", "4c", 0, 0.9504, 0.25], ["Se", "8f", 0, 0.3825, 0.5468]], "relaxed_in": "r²SCAN+rVV10", "starting_structure": "a calculated one from the Open Quantum Materials Database"}, "values": {"neel_temperature_K": null}, "ground_state": {"method": "r²SCAN+rVV10", "program": "dft", "energy_above_hull_meV_per_atom": 0, "magnetic_order": "antiferromagnetic", "kind_of_order_is_decided_in_this_method": false}, "notes_on_the_results": {"notes": ["The fit is too poor for any of the figures below to be given as a value. Such a misfit comes from couplings of more than two spins, from orbitals that are filled differently in different orders, or from longer couplings than could be fitted.", "They are fitted to E = −Σ J e·e over pairs of unit vectors, so a positive J favours parallel spins. There are 4 couplings, out to 7.9 Å, which take in those of longer bonds. Of the couplings, 2 are too small to tell from none, and taken as none. The model lacks a coupling between spins two steps apart along a row of neighbours, at 8.5 Å, which no order in a merely doubled cell can show. The fit misses the energies by 7.8 meV per spin, where those energies span 63 meV per spin. The spins are Pu 4.0 μB, by the orders' net moments. Spin–orbit coupling is left out, and the functional describes the f moments of Pu badly, so what follows may be far from the truth.", "The chief couplings in meV, each with the first atom's number of such neighbours: Pu–Pu +17.4 (2 at 5.46 Å), +5.4 (4 at 6.93 Å).", "All of one atom's couplings add up to: Pu +56.3 meV.", "In the model this order is stable against every small turn, so no spiral, canting or other order lies lower.", "In a classical Monte Carlo (UppASD) it orders at 104 K, against 218 K in mean field. In one direction its order has next to no stiffness, since its layers or chains are hardly coupled or since couplings cancel, and a lone layer or chain of such spins never quite orders. So the Monte Carlo's figure is only an estimate: the temperature at which the order spreads across the finite sample that was simulated, or across one of its layers. Whether and where the real crystal orders would depend on its anisotropy and on quantum fluctuations, which are left out. The Curie–Weiss temperature is +218 K for these classical spins.", "Magnons, by UppASD's linear spin-wave theory without anisotropy: their band is 56 meV wide, and a softer mode lies below the long waves, so no speed is given for them.", "The remaining notes are on the crystal's structure and ground state.", "The ground state's moments on plutonium are the spins alone, without the orbital moments that spin–orbit coupling brings. The real moments on plutonium, and their order, may be quite different, or they may vanish.", "The magnetic order is undecided, since the lowest states are too close to rank with confidence."]}, "run_times": {"this_property": ["r²SCAN+rVV10 single point, 12 runs (spin-polarised): from 47 s (12 atoms, 81 k-points) to 15 min (24 atoms, 36 k-points) on 16 vCPUs, summing to 44 min.", "UppASD, classical Heisenberg Monte Carlo temperature scan with the model's ground state and spin waves (4 spins and 12 couplings per cell, supercells of some thousands of spins): 24 s on 16 vCPUs (Intel Xeon).", "Together these used 12 vCPU-hours."]}}